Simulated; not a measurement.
{"material": "WGe₂ on GaAs(001)", "family": "semiconductors under one contact", "design": {"semiconductor": "GaAs", "face": "(001)", "contact": "WGe2"}, "name": "WGe₂ on GaAs(001)", "semiconductor": "GaAs", "semiconductor_face": "(001)", "contact": "WGe2", "contact_structure": "MoSi₂ type", "contact_space_group": "I4/mmm", "spin": "none, so any magnetic order is left out", "terminating_element": null, "segregated_element": null, "method": "Periodic cells of alternating semiconductor and contact, each with two interfaces and its own orientation of the contact, which takes the strain. The learned potential PET-MAD chose each cell's endings and arrangement. Our DFT code then relaxed all but the semiconductor's middle in r²SCAN (PAW, 480 eV). A barrier joins r²SCAN's Fermi level to the bulk's HSE06 band edges through the electrostatic potential in that middle, with spin–orbit coupling in the valence edge. It and the interface energy are means of the cell's two interfaces. The interface energy is against the bulk semiconductor and the strained contact, whose strain energy is the learned potential's, at the chemical potentials given, which are in the middle of any range that is left free, and against the pure element for any added atoms. That with no reservoir has each cell at the potentials that favour it least, of those that the two crystals allow. A relaxation has settled once its forces are under 0.12 eV/Å and the next step promises under 0.03 eV, or once they are under 0.35 eV/Å and two steps have gained under 0.03 eV.", "check_against_measurements": {"summary": "The calculated electron barriers were compared with 84 published values, for cleanly laid metals and a few silicides on 16 semiconductors, and their difference between two semiconductors under one contact was 0.42 eV off (root mean square), or 0.38 eV without two partly finished cases. Diamond, SiC, GaN and ZnO were then set aside, as their barriers had been 0.6 to 1.2 eV off in separate checks of changing the contact, and on the other eleven it was 0.30 eV off, against 0.58 eV for predicting none, with barriers that were 0.16 eV too low on average, and nearly 0.4 eV on ZnS, ZnTe and CdTe. The difference between two contacts on one III–V crystal was worse than predicting none, and so was that between two nitrides or other such compounds on Si or Ge. On Ge, counting a later comparison, six of the seven contacts that were calculated under 0.35 eV measure 0.49 to 0.60. The ordered alloys, InAs, GaSb, AlSb, AlP, BP, BAs, BeTe, CdSe, the polar faces of CdS, compound contacts on any of these but Si and Ge, hole barriers, interface energies and the effect of changing the face are unchecked.", "properties": {"electron barrier": {"bar": "missed, with an error in a change of 0.42 eV, against a bar of 0.40 and 1.50 for predicting no change, once two partly finished cases are counted", "least_change_taken_as_resolved": "0.45 eV"}}, "failed": {"a barrier's change between two contacts on one III–V crystal": "an error in a change of 0.22 eV, against a bar of 0.40 and 0.17 for predicting no change", "a barrier's change between two nitrides or other such compounds on Si or Ge": "an error in a change of 0.36 eV, against a bar of 0.40 and 0.26 for predicting no change"}}, "notes": ["arsenic's chemical potential is against its layers as r²SCAN relaxed them, which lie much further apart than in grey arsenic", "every interface is clean and at 0 K; the search lets the outer 3 to 4 Å of each crystal mix, which for a reactive metal can take up most or all of the contact, as that may be only 11 Å thick", "the search is short and can miss the lowest arrangement, and the barriers have no image lowering or band bending", "the k-mesh is shifted to leave out the zone's centre, so states at a band's very edge aren't sampled; a negative barrier means that the Fermi level lies in the band, and its size is rough", "VASP supplied the band edges' small steps from the k-mesh to the true extrema, and the spin–orbit shift"], "caution": "Some of these results are doubtful; see the notes after them.", "electron_barrier_eV": 0.65, "hole_barrier_eV": 0.58, "hse06_band_gap_eV": 1.23, "interface_energy_J_per_m2": 1.28, "interface_energy_with_no_reservoir_J_per_m2": 1.33, "values_are": "means over the cells", "cells_without_a_result": 0, "barrier_standard_error_eV": 0.1, "barrier_standard_error_is": "from the 0.14 eV by which such a contact's cells usually scatter", "chemical_potentials_against_the_elements_eV": {"Ga": -0.45, "As": -0.45, "W": 0.13, "Ge": 0.13}, "cells": [{"contact_face": "(110)", "contact_strains_percent": [2.4, -2.0], "area_angstrom2": 96.5, "formula": "As47Ga49Ge60W30", "electron_barrier_eV": 0.64, "hole_barrier_eV": 0.58, "interface_energy_J_per_m2": 1.28, "rough_electron_barriers_at_the_semiconductors_upper_and_lower_faces_from_the_field_in_its_middle_eV": [0.7, 0.58], "k_mesh": [4, 2, 1], "largest_force_eV_per_angstrom": 0.037, "relaxation_settled": true, "thickest_mixed_layer_angstrom": 2.1, "contact_atoms": 90, "contact_atoms_over_3.6_angstrom_from_the_semiconductors": 57, "structure_from_the_learned_potential": {"lattice_angstrom": [[-8.019, 0.0, 0.0], [-4.01, -12.029, 0.0], [3.98, 2.652, 37.616]], "species": ["Ge", "Ge", "Ge", "Ge", "Ge", "Ge", "Ge", "Ge", "Ge", "Ge", "W", "W", "W", "W", "W", "W", "W", "W", "W", "Ge", "Ge", "W", "Ge", "Ge", "Ge", "Ge", "Ge", "Ge", "Ge", "Ga", "As", "As", "As", "As", "Ge", "As", "Ga", "Ga", "Ga", "Ga", "Ga", "Ga", "As", "As", "As", "As", "As", "As", "Ga", "Ga", "Ga", "Ga", "Ga", "Ga", "As", "As", "As", "As", "As", "As", "Ga", "Ga", "Ga", "Ga", "Ga", "Ga", "As", "As", "As", "As", "As", "As", "Ga", "Ga", "Ga", "Ga", "Ga", "Ga", "As", "As", "As", "As", "As", "As", "Ga", "Ga", "Ga", "Ga", "Ga", "Ga", "As", "As", "As", "As", "As", "As", "Ga", "Ga", "Ga", "Ga", "Ga", "Ga", "As", "As", "As", "As", "As", "As", "Ga", "Ga", "Ga", "Ga", "Ga", "Ga", "As", "As", "As", "As", "As", "As", "Ga", "Ga", "Ga", "Ga", "Ga", "Ga", "Ge", "Ge", "Ge", "Ge", "Ge", "Ge", "Ge", "Ge", "Ge", "Ge", "W", "W", "W", "W", "W", "W", "W", "W", "W", "W", "Ge", "Ge", "Ge", "Ge", "Ge", "Ge", "Ge", "Ge", "Ge", "Ge", "Ge", "Ge", "Ge", "Ge", "Ge", "Ge", "Ge", "Ge", "Ge", "Ge", "W", "W", "W", "W", "W", "Ge", "Ge", "Ge", "Ge", "Ge", "Ge", "Ge", "Ge", "Ge", "Ge", "W", "W", "W", "W", "W"], "cartesian_positions_angstrom": [[-6.66, -2.257, -15.969], [-9.297, -11.88, -15.974], [-5.303, -9.482, -15.969], [-6.684, -11.888, -15.974], [-10.672, -9.477, -15.968], [-9.307, -7.068, -15.962], [-1.293, -2.278, -15.951], [-5.308, -4.675, -15.951], [-6.657, -7.079, -15.96], [-2.653, -4.672, -15.921], [-7.988, -9.495, -16.048], [-3.979, -11.879, -16.026], [-7.984, -4.676, -15.982], [-3.978, -2.241, -15.973], [-3.981, -7.071, -15.979], [-7.98, -7.157, -13.72], [-7.977, -2.166, -13.712], [-4.016, -4.66, -13.698], [-3.976, -9.558, -13.71], [-10.636, -11.896, -13.703], [-5.354, -11.898, -13.706], [-7.992, -11.824, -13.676], [-6.672, -9.45, -13.613], [-9.313, -9.446, -13.599], [-2.652, -7.123, -13.601], [-6.709, -4.592, -13.578], [-2.631, -2.348, -13.528], [-5.301, -2.287, -13.541], [-5.301, -7.156, -13.536], [-9.328, -4.643, -13.517], [-4.039, -5.631, -11.403], [-8.039, -6.249, -11.418], [-4.004, -10.545, -11.322], [-8.002, -1.349, -11.31], [-3.997, -1.373, -11.271], [-8.01, -10.905, -11.219], [-2.027, -6.001, -10.034], [-6.042, -5.979, -10.024], [-1.967, -1.864, -9.924], [-6.029, -1.859, -9.913], [-5.998, -10.2, -9.905], [-10.035, -10.208, -9.902], [-6.014, -8.054, -8.648], [-10.03, -8.062, -8.644], [-1.982, -3.973, -8.615], [-6.042, -3.964, -8.602], [-1.984, -0.02, -8.324], [-6.016, -0.018, -8.316], [-4.012, -8.037, -7.168], [-8.02, -8.022, -7.175], [-4.008, -4.0, -7.169], [-8.024, -4.002, -7.13], [-8.008, -12.028, -6.971], [-8.014, -0.004, -6.946], [-8.02, -6.024, -5.718], [-8.02, -2.046, -5.64], [-4.009, -6.018, -5.732], [-4.008, -2.045, -5.658], [-8.018, -9.982, -5.662], [-4.01, -9.985, -5.652], [-6.015, -10.024, -4.253], [-6.015, -6.015, -4.253], [-10.024, -10.024, -4.253], [-10.024, -6.015, -4.253], [-2.005, -2.005, -4.253], [-6.015, -2.005, -4.253], [-6.015, -8.019, -2.835], [-6.015, -4.01, -2.835], [-10.024, -8.019, -2.835], [-2.005, -4.01, -2.835], [-2.005, 0.0, -2.835], [-6.015, 0.0, -2.835], [-4.01, -12.029, -1.418], [-4.01, -8.019, -1.418], [-8.019, -12.029, -1.418], [-8.019, -8.019, -1.418], [-8.019, -4.01, -1.418], [-4.01, -4.01, -1.418], [-4.01, -10.024, 0.0], [-4.01, -6.015, 0.0], [-8.019, -10.024, 0.0], [-8.019, -6.015, 0.0], [-8.019, -2.005, 0.0], [-4.01, -2.005, 0.0], [-6.015, -2.005, 1.418], [-10.024, -10.024, 1.418], [-2.005, -2.005, 1.418], [-6.015, -10.024, 1.418], [-6.015, -6.015, 1.418], [-2.005, -6.015, 1.418], [-10.024, -12.029, 2.835], [-10.024, -8.019, 2.835], [-6.015, -12.029, 2.835], [-6.015, -8.019, 2.835], [-6.015, -4.01, 2.835], [-2.005, -4.01, 2.835], [-4.01, -4.01, 4.253], [-8.019, -12.029, 4.253], [-8.019, -4.01, 4.253], [-4.01, -12.029, 4.253], [-4.01, -8.019, 4.253], [-8.019, -8.019, 4.253], [-4.01, -2.005, 5.657], [-8.02, -10.023, 5.68], [-8.021, -2.005, 5.648], [-4.011, -10.037, 5.688], [-4.01, -6.017, 5.681], [-8.02, -6.003, 5.689], [-6.029, -2.002, 7.054], [-1.993, -2.0, 7.056], [-10.022, -10.025, 7.111], [-6.011, -6.008, 7.112], [-6.02, -10.024, 7.111], [-2.01, -6.008, 7.112], [-6.002, -3.968, 8.527], [-6.003, -0.039, 8.527], [-2.023, -3.968, 8.528], [-2.024, -0.035, 8.529], [-10.026, -8.019, 8.544], [-6.018, -8.017, 8.544], [-8.022, -4.09, 9.917], [-4.012, -11.953, 9.919], [-8.023, -8.436, 9.946], [-4.012, -7.61, 9.947], [-4.013, -3.416, 9.942], [-4.013, -0.583, 9.944], [-1.311, -2.012, 12.156], [-6.713, -2.014, 12.161], [-9.332, -6.803, 12.178], [-5.323, -9.25, 12.182], [-6.711, -6.806, 12.187], [-10.721, -9.25, 12.19], [-9.36, -11.583, 12.204], [-5.35, -4.472, 12.205], [-2.676, -4.472, 12.21], [-6.684, -11.583, 12.21], [-4.012, -2.008, 12.218], [-8.023, -9.22, 12.357], [-4.012, -6.83, 12.359], [-8.022, -4.419, 12.388], [-4.012, -11.63, 12.39], [-8.021, -11.643, 14.61], [-4.011, -4.406, 14.609], [-8.021, -2.011, 14.62], [-8.021, -6.826, 14.637], [-4.011, -9.225, 14.638], [-2.696, -2.012, 14.526], [-5.328, -2.012, 14.528], [-2.682, -6.832, 14.579], [-6.693, -9.221, 14.58], [-5.341, -6.832, 14.582], [-9.35, -9.222, 14.582], [-6.691, -4.414, 14.599], [-10.7, -11.64, 14.6], [-9.353, -4.414, 14.6], [-5.343, -11.639, 14.602], [-5.322, -4.415, 16.942], [-9.334, -6.823, 16.941], [-5.325, -9.234, 16.94], [-9.332, -11.64, 16.942], [-1.317, -2.013, 16.937], [-2.704, -4.414, 16.941], [-6.711, -6.822, 16.941], [-10.719, -9.233, 16.941], [-6.714, -11.64, 16.943], [-6.709, -2.013, 16.935], [-8.021, -4.416, 16.952], [-4.011, -6.819, 16.945], [-8.021, -9.234, 16.946], [-4.011, -11.639, 16.952], [-4.012, -2.011, 16.939], [-5.325, -6.824, 19.281], [-9.332, -9.235, 19.286], [-5.32, -11.642, 19.3], [-5.325, -2.014, 19.297], [-9.332, -4.418, 19.298], [-2.697, -6.824, 19.282], [-6.71, -9.232, 19.285], [-10.719, -11.641, 19.306], [-2.707, -2.014, 19.305], [-6.712, -4.417, 19.305], [-8.02, -6.82, 19.292], [-4.01, -9.238, 19.283], [-8.021, -11.639, 19.3], [-8.02, -2.011, 19.307], [-4.011, -4.417, 19.297]]}, "structure_relaxed_in_r2scan": {"lattice_angstrom": [[-8.019, 0.0, 0.0], [-4.01, -12.029, 0.0], [3.98, 2.659, 37.62]], "species": ["Ge", "Ge", "Ge", "Ge", "Ge", "Ge", "Ge", "Ge", "Ge", "Ge", "W", "W", "W", "W", "W", "W", "W", "W", "W", "Ge", "Ge", "W", "Ge", "Ge", "Ge", "Ge", "Ge", "Ge", "Ge", "Ga", "As", "As", "As", "As", "Ge", "As", "Ga", "Ga", "Ga", "Ga", "Ga", "Ga", "As", "As", "As", "As", "As", "As", "Ga", "Ga", "Ga", "Ga", "Ga", "Ga", "As", "As", "As", "As", "As", "As", "Ga", "Ga", "Ga", "Ga", "Ga", "Ga", "As", "As", "As", "As", "As", "As", "Ga", "Ga", "Ga", "Ga", "Ga", "Ga", "As", "As", "As", "As", "As", "As", "Ga", "Ga", "Ga", "Ga", "Ga", "Ga", "As", "As", "As", "As", "As", "As", "Ga", "Ga", "Ga", "Ga", "Ga", "Ga", "As", "As", "As", "As", "As", "As", "Ga", "Ga", "Ga", "Ga", "Ga", "Ga", "As", "As", "As", "As", "As", "As", "Ga", "Ga", "Ga", "Ga", "Ga", "Ga", "Ge", "Ge", "Ge", "Ge", "Ge", "Ge", "Ge", "Ge", "Ge", "Ge", "W", "W", "W", "W", "W", "W", "W", "W", "W", "W", "Ge", "Ge", "Ge", "Ge", "Ge", "Ge", "Ge", "Ge", "Ge", "Ge", "Ge", "Ge", "Ge", "Ge", "Ge", "Ge", "Ge", "Ge", "Ge", "Ge", "W", "W", "W", "W", "W", "Ge", "Ge", "Ge", "Ge", "Ge", "Ge", "Ge", "Ge", "Ge", "Ge", "W", "W", "W", "W", "W"], "cartesian_positions_angstrom": [[-6.662, -2.262, -15.96], [-9.306, -11.889, -15.971], [-5.312, -9.488, -15.95], [-6.678, -11.899, -15.969], [-10.675, -9.484, -15.951], [-9.322, -7.081, -15.933], [-1.294, -2.281, -15.947], [-5.322, -4.668, -15.923], [-6.655, -7.082, -15.925], [-2.646, -4.666, -15.898], [-7.993, -9.491, -16.03], [-3.982, -11.882, -16.051], [-7.987, -4.702, -15.969], [-3.977, -2.253, -15.975], [-3.987, -7.058, -15.924], [-7.991, -7.191, -13.687], [-7.979, -2.153, -13.703], [-4.029, -4.645, -13.683], [-3.986, -9.564, -13.689], [-10.664, -11.901, -13.692], [-5.338, -11.904, -13.691], [-7.995, -11.843, -13.684], [-6.682, -9.474, -13.586], [-9.312, -9.472, -13.579], [-2.667, -7.158, -13.551], [-6.751, -4.554, -13.523], [-2.624, -2.348, -13.517], [-5.304, -2.285, -13.536], [-5.301, -7.196, -13.482], [-9.337, -4.64, -13.461], [-4.044, -5.608, -11.411], [-8.055, -6.248, -11.416], [-4.002, -10.523, -11.287], [-7.998, -1.333, -11.284], [-3.99, -1.365, -11.314], [-8.003, -10.884, -11.225], [-2.04, -6.008, -10.001], [-6.048, -5.989, -10.003], [-1.968, -1.878, -9.936], [-6.017, -1.87, -9.934], [-5.996, -10.174, -9.906], [-10.025, -10.178, -9.91], [-6.024, -8.047, -8.626], [-10.025, -8.056, -8.62], [-1.997, -3.972, -8.604], [-6.028, -3.962, -8.599], [-1.997, -0.017, -8.342], [-6.003, -0.014, -8.339], [-4.016, -8.03, -7.159], [-8.021, -8.016, -7.156], [-4.011, -4.0, -7.154], [-8.023, -4.005, -7.135], [-8.01, -12.024, -6.978], [-8.012, -0.003, -6.979], [-8.02, -6.016, -5.71], [-8.02, -2.04, -5.65], [-4.01, -6.016, -5.722], [-4.009, -2.039, -5.656], [-8.019, -9.98, -5.659], [-4.01, -9.988, -5.657], [-6.015, -10.024, -4.253], [-6.015, -6.015, -4.253], [-10.024, -10.024, -4.253], [-10.024, -6.015, -4.253], [-2.005, -2.005, -4.253], [-6.015, -2.005, -4.253], [-6.015, -8.019, -2.835], [-6.015, -4.01, -2.835], [-10.024, -8.019, -2.835], [-2.005, -4.01, -2.835], [-2.005, 0.0, -2.835], [-6.015, 0.0, -2.835], [-4.01, -12.029, -1.418], [-4.01, -8.019, -1.418], [-8.019, -12.029, -1.418], [-8.019, -8.019, -1.418], [-8.019, -4.01, -1.418], [-4.01, -4.01, -1.418], [-4.01, -10.024, 0.0], [-4.01, -6.015, 0.0], [-8.019, -10.024, 0.0], [-8.019, -6.015, 0.0], [-8.019, -2.005, 0.0], [-4.01, -2.005, 0.0], [-6.015, -2.005, 1.418], [-10.024, -10.024, 1.418], [-2.005, -2.005, 1.418], [-6.015, -10.024, 1.418], [-6.015, -6.015, 1.418], [-2.005, -6.015, 1.418], [-10.024, -12.029, 2.835], [-10.024, -8.019, 2.835], [-6.015, -12.029, 2.835], [-6.015, -8.019, 2.835], [-6.015, -4.01, 2.835], [-2.005, -4.01, 2.835], [-4.01, -4.01, 4.253], [-8.019, -12.029, 4.253], [-8.019, -4.01, 4.253], [-4.01, -12.029, 4.253], [-4.01, -8.019, 4.253], [-8.019, -8.019, 4.253], [-4.011, -2.005, 5.658], [-8.02, -10.022, 5.671], [-8.02, -2.005, 5.649], [-4.01, -10.035, 5.682], [-4.011, -6.017, 5.671], [-8.021, -6.004, 5.682], [-6.027, -2.006, 7.066], [-1.995, -2.005, 7.066], [-10.019, -10.028, 7.103], [-6.01, -6.012, 7.103], [-6.022, -10.028, 7.102], [-2.012, -6.012, 7.103], [-5.989, -3.985, 8.519], [-5.986, -0.027, 8.517], [-2.036, -3.984, 8.518], [-2.036, -0.026, 8.518], [-10.026, -8.02, 8.526], [-6.017, -8.02, 8.525], [-8.023, -4.134, 9.927], [-4.011, -11.912, 9.924], [-8.021, -8.439, 9.953], [-4.013, -7.606, 9.953], [-4.012, -3.465, 9.987], [-4.012, -0.546, 9.988], [-1.303, -2.011, 12.138], [-6.722, -2.012, 12.138], [-9.326, -6.801, 12.158], [-5.317, -9.251, 12.161], [-6.718, -6.801, 12.165], [-10.728, -9.251, 12.154], [-9.36, -11.572, 12.178], [-5.35, -4.482, 12.181], [-2.676, -4.481, 12.178], [-6.685, -11.571, 12.181], [-4.013, -2.011, 12.241], [-8.02, -9.222, 12.362], [-4.014, -6.83, 12.365], [-8.023, -4.425, 12.414], [-4.012, -11.626, 12.411], [-8.022, -11.653, 14.623], [-4.013, -4.401, 14.626], [-8.023, -2.012, 14.63], [-8.023, -6.832, 14.651], [-4.013, -9.219, 14.648], [-2.684, -2.012, 14.524], [-5.342, -2.013, 14.524], [-2.676, -6.824, 14.57], [-6.686, -9.226, 14.57], [-5.35, -6.826, 14.573], [-9.359, -9.228, 14.568], [-6.684, -4.417, 14.599], [-10.693, -11.634, 14.593], [-9.362, -4.42, 14.599], [-5.352, -11.637, 14.595], [-5.322, -4.415, 16.955], [-9.334, -6.824, 16.946], [-5.324, -9.232, 16.939], [-9.331, -11.641, 16.947], [-1.316, -2.016, 16.942], [-2.705, -4.413, 16.954], [-6.712, -6.822, 16.946], [-10.721, -9.23, 16.939], [-6.714, -11.638, 16.948], [-6.71, -2.014, 16.94], [-8.023, -4.412, 16.98], [-4.012, -6.813, 16.974], [-8.023, -9.238, 16.971], [-4.013, -11.643, 16.974], [-4.014, -2.016, 16.971], [-5.323, -6.825, 19.293], [-9.332, -9.229, 19.286], [-5.318, -11.643, 19.308], [-5.328, -2.015, 19.312], [-9.334, -4.418, 19.32], [-2.703, -6.825, 19.296], [-6.713, -9.228, 19.284], [-10.721, -11.642, 19.31], [-2.705, -2.012, 19.318], [-6.714, -4.415, 19.325], [-8.022, -6.796, 19.293], [-4.012, -9.241, 19.272], [-8.022, -11.659, 19.306], [-8.022, -2.019, 19.314], [-4.014, -4.409, 19.317]]}}, {"contact_face": "(110)", "contact_strains_percent": [2.0, -1.6], "area_angstrom2": 96.5, "formula": "As48Ga48Ge60W30", "electron_barrier_eV": 0.65, "hole_barrier_eV": 0.57, "interface_energy_J_per_m2": 1.29, "rough_electron_barriers_at_the_semiconductors_upper_and_lower_faces_from_the_field_in_its_middle_eV": [0.75, 0.56], "k_mesh": [4, 2, 1], "largest_force_eV_per_angstrom": 0.101, "relaxation_settled": true, "thickest_mixed_layer_angstrom": 0.0, "contact_atoms": 90, "contact_atoms_over_3.6_angstrom_from_the_semiconductors": 60, "structure_from_the_learned_potential": {"lattice_angstrom": [[-8.019, 0.0, 0.0], [-4.01, -12.029, 0.0], [-2.03, -4.014, 37.709]], "species": ["Ge", "Ge", "Ge", "Ge", "Ge", "Ge", "Ge", "Ge", "Ge", "Ge", "W", "W", "W", "W", "W", "W", "W", "W", "W", "Ge", "Ge", "Ge", "Ge", "Ge", "Ge", "Ge", "Ge", "Ge", "Ge", "W", "As", "As", "As", "As", "As", "As", "Ga", "Ga", "Ga", "Ga", "Ga", "Ga", "As", "As", "As", "As", "As", "As", "Ga", "Ga", "Ga", "Ga", "Ga", "Ga", "As", "As", "As", "As", "As", "As", "Ga", "Ga", "Ga", "Ga", "Ga", "Ga", "As", "As", "As", "As", "As", "As", "Ga", "Ga", "Ga", "Ga", "Ga", "Ga", "As", "As", "As", "As", "As", "As", "Ga", "Ga", "Ga", "Ga", "Ga", "Ga", "As", "As", "As", "As", "As", "As", "Ga", "Ga", "Ga", "Ga", "Ga", "Ga", "As", "As", "As", "As", "As", "As", "Ga", "Ga", "Ga", "Ga", "Ga", "Ga", "As", "As", "As", "As", "As", "As", "Ga", "Ga", "Ga", "Ga", "Ga", "Ga", "Ge", "Ge", "Ge", "Ge", "Ge", "Ge", "Ge", "W", "Ge", "Ge", "Ge", "W", "W", "W", "W", "W", "W", "W", "W", "W", "Ge", "Ge", "Ge", "Ge", "Ge", "Ge", "Ge", "Ge", "Ge", "Ge", "Ge", "Ge", "Ge", "Ge", "Ge", "Ge", "Ge", "Ge", "Ge", "Ge", "W", "W", "W", "W", "W", "Ge", "Ge", "Ge", "Ge", "Ge", "Ge", "Ge", "Ge", "Ge", "Ge", "W", "W", "W", "W", "W"], "cartesian_positions_angstrom": [[-11.349, -11.664, -16.081], [-4.648, -4.387, -16.078], [-7.343, -4.424, -16.07], [-8.655, -11.627, -16.067], [-7.341, -9.242, -16.038], [-8.658, -6.809, -16.038], [-8.661, -1.996, -16.044], [-3.328, -2.025, -16.044], [-4.653, -9.204, -16.023], [-3.325, -6.847, -16.025], [-5.991, -11.63, -16.113], [-1.99, -4.416, -16.114], [-5.997, -2.01, -16.125], [-10.024, -9.227, -16.085], [-5.979, -6.822, -16.081], [-8.002, -5.624, -13.791], [-8.005, -10.421, -13.79], [-7.998, -0.838, -13.777], [-3.997, -3.176, -13.777], [-10.653, -10.449, -13.743], [-5.348, -5.606, -13.731], [-2.63, -5.526, -13.7], [-5.352, -10.523, -13.692], [-6.642, -3.216, -13.679], [-5.349, -0.809, -13.654], [-2.635, -0.76, -13.677], [-1.337, -3.259, -13.663], [-6.638, -8.015, -13.635], [-9.367, -8.038, -13.614], [-3.994, -8.021, -13.634], [-8.0, -5.932, -11.355], [-8.037, -10.135, -11.351], [-8.009, -1.405, -11.351], [-4.022, -2.637, -11.343], [-4.021, -9.235, -11.222], [-4.0, -6.821, -11.215], [-2.008, -2.009, -10.072], [-6.015, -2.013, -10.048], [-9.956, -6.123, -9.929], [-6.084, -9.925, -9.926], [-9.981, -9.933, -9.921], [-6.062, -6.116, -9.914], [-6.018, -12.023, -8.599], [-1.995, -4.026, -8.6], [-10.018, -12.023, -8.586], [-6.018, -4.026, -8.581], [-6.065, -8.025, -8.388], [-9.965, -8.025, -8.392], [-4.002, -3.994, -7.144], [-0.001, -0.022, -7.142], [-8.016, -12.012, -7.137], [-8.021, -4.033, -7.134], [-4.004, -8.022, -7.049], [-8.017, -8.023, -6.953], [-8.02, -5.987, -5.641], [-8.02, -2.021, -5.702], [-4.008, -5.991, -5.681], [-4.008, -1.995, -5.704], [-8.018, -10.06, -5.642], [-4.009, -10.054, -5.681], [-6.015, -10.024, -4.253], [-6.015, -6.015, -4.253], [-10.024, -10.024, -4.253], [-10.024, -6.015, -4.253], [-2.005, -2.005, -4.253], [-6.015, -2.005, -4.253], [-6.015, -8.019, -2.835], [-6.015, -4.01, -2.835], [-10.024, -8.019, -2.835], [-2.005, -4.01, -2.835], [-2.005, 0.0, -2.835], [-6.015, 0.0, -2.835], [-4.01, -12.029, -1.418], [-4.01, -8.019, -1.418], [-8.019, -12.029, -1.418], [-8.019, -8.019, -1.418], [-8.019, -4.01, -1.418], [-4.01, -4.01, -1.418], [-4.01, -10.024, 0.0], [-4.01, -6.015, 0.0], [-8.019, -10.024, 0.0], [-8.019, -6.015, 0.0], [-8.019, -2.005, 0.0], [-4.01, -2.005, 0.0], [-6.015, -2.005, 1.418], [-10.024, -10.024, 1.418], [-2.005, -2.005, 1.418], [-6.015, -10.024, 1.418], [-6.015, -6.015, 1.418], [-2.005, -6.015, 1.418], [-10.024, -12.029, 2.835], [-10.024, -8.019, 2.835], [-6.015, -12.029, 2.835], [-6.015, -8.019, 2.835], [-6.015, -4.01, 2.835], [-2.005, -4.01, 2.835], [-4.01, -4.01, 4.253], [-8.019, -12.029, 4.253], [-8.019, -4.01, 4.253], [-4.01, -12.029, 4.253], [-4.01, -8.019, 4.253], [-8.019, -8.019, 4.253], [-4.018, -2.018, 5.685], [-8.027, -10.028, 5.681], [-8.015, -2.002, 5.681], [-4.004, -10.012, 5.686], [-4.012, -6.015, 5.648], [-8.02, -6.015, 5.66], [-2.021, -6.01, 7.058], [-6.002, -6.012, 7.06], [-2.007, -1.998, 7.095], [-6.018, -10.024, 7.096], [-6.018, -2.003, 7.126], [-10.023, -10.017, 7.127], [-1.999, -4.029, 8.515], [-6.028, -7.996, 8.516], [-2.008, 0.001, 8.531], [-10.017, -7.97, 8.541], [-6.029, -4.052, 8.542], [-10.028, -12.026, 8.564], [-4.027, -8.128, 9.929], [-3.999, -3.906, 9.931], [-8.005, -7.412, 9.938], [-8.041, -0.465, 9.945], [-8.004, -11.566, 9.947], [-8.042, -4.597, 9.941], [-5.366, -6.051, 12.16], [-2.664, -5.987, 12.165], [-5.372, -1.25, 12.192], [-10.676, -10.786, 12.194], [-9.412, -8.506, 12.206], [-6.637, -3.531, 12.206], [-5.368, -10.848, 12.215], [-8.024, -6.013, 12.217], [-2.662, -1.187, 12.226], [-1.388, -3.585, 12.239], [-6.645, -8.451, 12.242], [-8.025, -1.194, 12.379], [-8.025, -10.838, 12.381], [-4.016, -8.424, 12.411], [-4.015, -3.606, 12.413], [-1.992, -4.822, 14.629], [-6.038, -7.213, 14.63], [-2.01, -0.003, 14.668], [-10.024, -9.626, 14.66], [-6.026, -2.41, 14.66], [-8.683, -7.197, 14.544], [-7.364, -4.84, 14.545], [-7.359, -0.017, 14.59], [-8.688, -12.021, 14.59], [-4.68, -4.811, 14.589], [-3.347, -7.228, 14.591], [-8.683, -2.391, 14.614], [-7.364, -9.647, 14.617], [-4.673, -9.624, 14.617], [-3.354, -2.416, 14.62], [-10.682, -10.801, 16.957], [-6.676, -8.389, 16.947], [-2.663, -5.988, 16.939], [-6.676, -3.586, 16.946], [-2.666, -1.174, 16.964], [-9.372, -8.456, 16.946], [-5.365, -6.052, 16.94], [-1.352, -3.652, 16.948], [-5.365, -1.24, 16.958], [-5.362, -10.866, 16.965], [-8.025, -6.019, 16.948], [-4.014, -3.616, 16.959], [-8.027, -1.204, 16.968], [-8.025, -10.834, 16.968], [-4.019, -8.422, 16.959], [-8.679, -12.004, 19.308], [-4.669, -9.601, 19.298], [-8.681, -7.189, 19.283], [-4.669, -4.791, 19.29], [-8.68, -2.377, 19.298], [-7.368, -9.668, 19.3], [-3.36, -7.255, 19.29], [-7.367, -4.856, 19.284], [-3.359, -2.444, 19.299], [-7.369, -0.04, 19.308], [-6.02, -7.222, 19.289], [-2.012, -4.82, 19.288], [-6.024, -2.41, 19.3], [-2.012, -0.007, 19.309], [-10.028, -9.633, 19.3]]}, "structure_relaxed_in_r2scan": {"lattice_angstrom": [[-8.019, 0.0, 0.0], [-4.01, -12.029, 0.0], [-2.034, -4.011, 37.705]], "species": ["Ge", "Ge", "Ge", "Ge", "Ge", "Ge", "Ge", "Ge", "Ge", "Ge", "W", "W", "W", "W", "W", "W", "W", "W", "W", "Ge", "Ge", "Ge", "Ge", "Ge", "Ge", "Ge", "Ge", "Ge", "Ge", "W", "As", "As", "As", "As", "As", "As", "Ga", "Ga", "Ga", "Ga", "Ga", "Ga", "As", "As", "As", "As", "As", "As", "Ga", "Ga", "Ga", "Ga", "Ga", "Ga", "As", "As", "As", "As", "As", "As", "Ga", "Ga", "Ga", "Ga", "Ga", "Ga", "As", "As", "As", "As", "As", "As", "Ga", "Ga", "Ga", "Ga", "Ga", "Ga", "As", "As", "As", "As", "As", "As", "Ga", "Ga", "Ga", "Ga", "Ga", "Ga", "As", "As", "As", "As", "As", "As", "Ga", "Ga", "Ga", "Ga", "Ga", "Ga", "As", "As", "As", "As", "As", "As", "Ga", "Ga", "Ga", "Ga", "Ga", "Ga", "As", "As", "As", "As", "As", "As", "Ga", "Ga", "Ga", "Ga", "Ga", "Ga", "Ge", "Ge", "Ge", "Ge", "Ge", "Ge", "Ge", "W", "Ge", "Ge", "Ge", "W", "W", "W", "W", "W", "W", "W", "W", "W", "Ge", "Ge", "Ge", "Ge", "Ge", "Ge", "Ge", "Ge", "Ge", "Ge", "Ge", "Ge", "Ge", "Ge", "Ge", "Ge", "Ge", "Ge", "Ge", "Ge", "W", "W", "W", "W", "W", "Ge", "Ge", "Ge", "Ge", "Ge", "Ge", "Ge", "Ge", "Ge", "Ge", "W", "W", "W", "W", "W"], "cartesian_positions_angstrom": [[-11.33, -11.652, -16.039], [-4.662, -4.396, -16.04], [-7.336, -4.425, -16.026], [-8.658, -11.625, -16.024], [-7.339, -9.239, -16.024], [-8.656, -6.811, -16.025], [-8.664, -2.001, -15.977], [-3.321, -2.02, -15.981], [-4.653, -9.21, -15.991], [-3.323, -6.839, -15.992], [-5.981, -11.646, -16.057], [-1.992, -4.404, -16.056], [-5.991, -2.007, -16.032], [-10.023, -9.208, -16.06], [-5.971, -6.841, -16.058], [-8.008, -5.655, -13.795], [-7.99, -10.395, -13.794], [-8.004, -0.781, -13.733], [-3.978, -3.242, -13.739], [-10.627, -10.408, -13.676], [-5.374, -5.632, -13.67], [-2.619, -5.547, -13.647], [-5.361, -10.502, -13.64], [-6.629, -3.217, -13.621], [-5.356, -0.787, -13.588], [-2.632, -0.708, -13.597], [-1.331, -3.316, -13.572], [-6.621, -7.999, -13.661], [-9.376, -8.048, -13.658], [-3.989, -8.028, -13.607], [-7.977, -6.443, -11.364], [-8.051, -9.602, -11.364], [-8.004, -1.487, -11.369], [-4.053, -2.51, -11.381], [-4.033, -9.231, -11.187], [-3.977, -6.811, -11.19], [-2.02, -1.993, -10.066], [-6.029, -2.012, -10.013], [-9.919, -6.151, -9.917], [-6.113, -9.886, -9.913], [-9.981, -9.893, -9.912], [-6.05, -6.15, -9.911], [-6.025, -12.0, -8.617], [-2.001, -4.031, -8.628], [-10.022, -12.001, -8.601], [-6.02, -4.044, -8.596], [-6.033, -8.018, -8.342], [-10.0, -8.021, -8.346], [-4.003, -4.005, -7.159], [-0.006, -0.006, -7.158], [-8.021, -12.015, -7.147], [-8.026, -4.023, -7.15], [-4.006, -8.02, -6.998], [-8.018, -8.018, -6.956], [-8.022, -5.974, -5.647], [-8.021, -2.012, -5.715], [-4.008, -5.976, -5.666], [-4.009, -1.998, -5.715], [-8.018, -10.063, -5.647], [-4.01, -10.063, -5.666], [-6.015, -10.024, -4.253], [-6.015, -6.015, -4.253], [-10.024, -10.024, -4.253], [-10.024, -6.015, -4.253], [-2.005, -2.005, -4.253], [-6.015, -2.005, -4.253], [-6.015, -8.019, -2.835], [-6.015, -4.01, -2.835], [-10.024, -8.019, -2.835], [-2.005, -4.01, -2.835], [-2.005, 0.0, -2.835], [-6.015, 0.0, -2.835], [-4.01, -12.029, -1.418], [-4.01, -8.019, -1.418], [-8.019, -12.029, -1.418], [-8.019, -8.019, -1.418], [-8.019, -4.01, -1.418], [-4.01, -4.01, -1.418], [-4.01, -10.024, 0.0], [-4.01, -6.015, 0.0], [-8.019, -10.024, 0.0], [-8.019, -6.015, 0.0], [-8.019, -2.005, 0.0], [-4.01, -2.005, 0.0], [-6.015, -2.005, 1.418], [-10.024, -10.024, 1.418], [-2.005, -2.005, 1.418], [-6.015, -10.024, 1.418], [-6.015, -6.015, 1.418], [-2.005, -6.015, 1.418], [-10.024, -12.029, 2.835], [-10.024, -8.019, 2.835], [-6.015, -12.029, 2.835], [-6.015, -8.019, 2.835], [-6.015, -4.01, 2.835], [-2.005, -4.01, 2.835], [-4.01, -4.01, 4.253], [-8.019, -12.029, 4.253], [-8.019, -4.01, 4.253], [-4.01, -12.029, 4.253], [-4.01, -8.019, 4.253], [-8.019, -8.019, 4.253], [-4.018, -2.014, 5.677], [-8.03, -10.029, 5.671], [-8.01, -2.001, 5.671], [-4.003, -10.015, 5.677], [-4.01, -6.015, 5.655], [-8.02, -6.015, 5.661], [-2.015, -6.018, 7.074], [-6.006, -6.013, 7.073], [-2.002, -2.001, 7.078], [-6.019, -10.029, 7.078], [-6.017, -2.0, 7.12], [-10.024, -10.031, 7.12], [-1.983, -4.015, 8.506], [-6.037, -8.015, 8.505], [-2.006, -0.0, 8.506], [-10.008, -7.997, 8.535], [-6.032, -4.035, 8.534], [-10.025, -12.03, 8.566], [-4.031, -8.178, 9.957], [-3.991, -3.856, 9.957], [-7.999, -7.455, 9.969], [-8.057, -0.498, 9.962], [-7.984, -11.536, 9.962], [-8.041, -4.577, 9.97], [-5.371, -6.077, 12.149], [-2.658, -5.964, 12.148], [-5.385, -1.272, 12.176], [-10.664, -10.768, 12.175], [-9.426, -8.525, 12.183], [-6.622, -3.515, 12.182], [-5.383, -10.867, 12.197], [-8.025, -6.02, 12.207], [-2.647, -1.174, 12.194], [-1.42, -3.59, 12.223], [-6.609, -8.451, 12.222], [-8.029, -1.218, 12.393], [-8.02, -10.823, 12.394], [-4.008, -8.44, 12.452], [-4.021, -3.6, 12.453], [-1.99, -4.829, 14.668], [-6.041, -7.212, 14.667], [-2.01, -0.006, 14.693], [-10.018, -9.632, 14.689], [-6.032, -2.409, 14.689], [-8.689, -7.205, 14.533], [-7.361, -4.835, 14.532], [-7.357, -0.009, 14.582], [-8.694, -12.032, 14.582], [-4.687, -4.825, 14.605], [-3.344, -7.216, 14.605], [-8.692, -2.403, 14.619], [-7.358, -9.638, 14.619], [-4.686, -9.629, 14.632], [-3.345, -2.411, 14.632], [-10.683, -10.794, 16.97], [-6.676, -8.392, 16.97], [-2.663, -5.985, 16.973], [-6.673, -3.593, 16.953], [-2.665, -1.174, 16.987], [-9.378, -8.448, 16.953], [-5.368, -6.056, 16.973], [-1.354, -3.649, 16.971], [-5.368, -1.246, 16.97], [-5.366, -10.866, 16.987], [-8.025, -6.021, 16.997], [-4.012, -3.62, 16.993], [-8.027, -1.206, 17.002], [-8.024, -10.835, 17.002], [-4.019, -8.421, 16.994], [-8.679, -12.0, 19.318], [-4.673, -9.594, 19.332], [-8.682, -7.184, 19.315], [-4.668, -4.788, 19.324], [-8.677, -2.379, 19.32], [-7.374, -9.663, 19.318], [-3.363, -7.252, 19.324], [-7.368, -4.856, 19.313], [-3.359, -2.446, 19.331], [-7.372, -0.041, 19.317], [-6.025, -7.221, 19.322], [-2.006, -4.82, 19.322], [-6.02, -2.414, 19.332], [-2.011, -0.006, 19.317], [-10.03, -9.626, 19.333]]}}], "notes_on_the_results": {"notes": ["in 1 of its 2 cells the two crystals have mixed, so the interface isn't abrupt: the barrier there is that of the mixed layer found, and not of the contact's own crystal and face, and the interface energy includes the heat of that reaction, as far as this thin cell and short search let it go", "the search could add or remove atoms at the chemical potentials given, as if from a reservoir, and the interface energy includes what that gained; had the two crystals been their only source, with pure elements left over, the same cells would give 1.33 J/m², or less if those elements reacted in turn", "the calculated gap is 0.2 to 0.4 eV narrower than the measured one"]}, "run_times": ["structure search with the learned potential PET-MAD, 4 runs (152 to 186 atoms): 498 to 778 s each on 16 vCPUs (AMD EPYC, Intel Xeon).", "r²SCAN relaxation in our DFT code, 2 runs (186 atoms): 259 to 649 s each on 60 vCPUs (AMD EPYC, Intel Xeon).", "r²SCAN single point in our DFT code (186 atoms): 578 s on 60 vCPUs (Intel Xeon).", "r²SCAN single point in our DFT code (186 atoms): 201 s on 60 vCPUs (AMD EPYC)."]}